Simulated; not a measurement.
{"formula": "Sc4Rh3Ge", "space_group": "Pmmm", "property": "optical response and colour of a metal", "method": {"name": "r²SCAN", "program": "dft", "known_error": "In our tests on 21 metals, its reflectance near 633 nm missed the measured one by 4 percentage points in the median, but by 19 to 28 in copper, TiN and AuAl₂, and in an earlier test by 38 in VN."}, "notes": ["The spectrum is that of independent particles, without local fields or spin–orbit coupling. The free electrons' damping isn't calculated, but taken as 0.1 eV. The transitions between bands are smeared by 0.1 eV, and their lifetimes, which would smooth peaks and dips, are left out.", "A reflectance is a flat surface's at normal incidence, and the colour is that of its mirror reflection in daylight. They and ε are means over polarisations. The film is free-standing and has that mean ε, and the sunlight is AM1.5G. The sphere is far smaller than the wavelength, and a value for a range is a mean over photon energy. The dip is the lowest clear local minimum from 390 to 750 nm, and its place is only rough.", "The lowest plasmon is taken as the first energy at which ε₁ rises through zero with an ε₂ under 2, or under 5 if that zero is sharp. The strongest peak of energy loss can lie far higher. Over 8 eV ε₁ often grazes zero, so the plasmon can be many eV wide, and another zero could have counted. Its energy hasn't been tested against measurement."], "structure": {"cell": {"a": 3.252, "b": 4.569, "c": 9.196}, "sites": [["Sc", "1a", 0, 0, 0], ["Sc", "1c", 0, 0, 0.5], ["Sc", "2r", 0, 0.5, 0.2427], ["Rh", "1f", 0.5, 0.5, 0], ["Rh", "2s", 0.5, 0, 0.2499], ["Ge", "1h", 0.5, 0.5, 0.5]], "relaxed_in": "r²SCAN", "starting_structure": "a calculated one from the Alexandria database"}, "values": {"unscreened_plasma_energy_of_free_electrons_eV": 4.16, "least_unscreened_plasma_energy_over_polarisations_eV": 3.75, "polarisation_of_plasmon_and_onset": "along b", "lowest_plasmon_eV": 13.5, "interband_onset_eV": null, "reflectance_percent": {"450 nm": 34, "550 nm": 41, "633 nm": 53, "650 nm": 56}, "permittivity_at_633_nm": {"ε1": -4.0, "ε2": 10}, "dip_in_reflectance": {"wavelength_nm": 470, "reflectance_percent": 34}, "interband_ε2": {"0.5 eV": 92, "0.75 eV": 51, "1 eV": 38, "1.25 eV": 32, "1.5 eV": 19, "2 eV": 9.7, "3 eV": 10, "5 eV": 12}, "plasmonic_quality_−ε1/ε2_at_633_nm": 0.39, "colour_CIELAB": {"L*": 71, "a*": 7, "b*": 10, "C*": 12}, "sunlight_absorbed_by_an_opaque_piece_percent": 42, "daylight_through_a_10_nm_film_percent": 43, "width_of_hyperbolic_range_eV": 0.0, "absorption_of_a_small_sphere_in_water_um2_per_um3": {"400 to 700 nm": 20, "700 to 1350 nm": 5.4}, "mean_interband_ε2_from_800_to_2500_nm": 42}, "ground_state": {"method": "r²SCAN", "program": "dft", "energy_above_hull_meV_per_atom": 83, "magnetic_order": "none"}, "notes_on_the_results": {"notes": ["The free electrons' plasma energy is 4.16 eV (3.8 along a, 4.5 along b and 4.2 along c). The plasmon is given for light polarised along b, where the crystal conducts best. That polarisation's ε₁ first rises through zero at 2.25 eV, but with an ε₂ of 8.4 that is too damped to count as a plasmon. The lowest zero that is sharp, or has little loss, is the plasmon at 13.50 eV.", "Up to 8 eV, the mean ε₂ of the transitions between bands has a local peak of 19 at 4.1 eV. For light polarised along b, the ε₂ of the transitions between bands is already over 1 at 0.3 eV, the lowest energy that is looked at, so no onset is given. A clear window, in which it stays under 1 just above the plasmon, is looked for only where the plasmon lies under 5 eV.", "At 633 nm, depending on the polarisation, it reflects 49% along a, 53% along b and 59% along c, a contrast of 10 points.", "Between 0.5 and 5 eV, a small sphere of it in water absorbs with its most prominent peak at 2.28 eV, where its cross-section for each volume is 24 μm² per μm³ and ε is −0.88 + 7.8i for the polarisation that absorbs most. By 5 eV that cross-section has risen further, to 45. The sphere's plasmon needs ε₁ near −3.5 and a small ε₂.", "From 2.10 eV to 2.34 eV, ε₁ is negative for one polarisation and positive for another. But to count as hyperbolic it has to be larger in size than ε₂ in both, and no such range is 0.05 eV wide. Within that stretch it comes nearest at 2.30 eV, where ε is 0.85 + 11i along a, 0.52 + 8.2i along b and −0.62 + 7.7i along c."]}, "run_times": {"this_property": ["r²SCAN single point with independent-particle optics (8 atoms, 420 k-points, 210-point k-mesh for the optics, 132 bands, k·p interpolation between the k-points): 90 s on 4 vCPUs (Intel Xeon)."]}}